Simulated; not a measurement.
{"formula": "Si2CN4", "space_group": "Aea2", "property": "a dopant's or impurity's charge states, levels and formation energy", "of": {"defect": "Cu on C's site"}, "series": ["Guests on C's site in Si2CN4 (Aea2)", "Cu on C's site in different crystals"], "results": {"r²SCAN": {"method": {"name": "r²SCAN supercell at one k-point, searched from several starting structures in PBEsol, with more supplied afterwards, corrected for its size, and set against HSE06's band edges, with the energies of the states that are stable or nearly so from a larger supercell of 168 atoms", "program": "VASP 6.6.1 for the supercells and the alignment of the band edges, and our DFT code for the host's permittivities, gap in HSE06 and competing phases, with our own scripts for the search, the relaxations and the size correction", "known_error": "As it's run here, against 45 measured levels of 3d metals on a site (19 in Si or Ge), this method was 0.21 eV off on average, or 17% of the gap (101% at worst), and mostly too high, where guessing mid-gap is 24% off. Any that it didn't find in the gap (8) count as at its edge. That missed our pass mark, since it often mistook the change from one guest to another. As it's run here, 30 levels of 3d metals were 0.19 eV from measured ones on average, or 22% of their mean depth, and mostly too high. Any that it didn't find in the gap (1) count as at its edge. The tests of the method as it's run here weren't blind: the calculation, and our rules for which values count, were refined after results on those cases had been seen, though nothing was fitted to them. With earlier builds and no larger supercell, a blind test passed our mark on 28 levels of Ti to Cu, nearly all in tetrahedral semiconductors, whose depths were 0.18 eV from measured ones on average (21% of the mean depth), though both in gaps of over 3.5 eV were 0.8 eV too high. Formation energies were checked only for 8 interstitial 3d metals in Si, and were 0.43 eV (16%) from measured ones on average, and mostly too low.", "formation_energies": "They are VASP's, all lowered by 0.01 eV, which is our DFT code's difference from it on single points at a charge of −1, each with its own elements. That is because VASP's PAW files here are lighter."}, "values": {"host_band_gap_in_HSE06_eV": 5.77, "stable_charges": null, "transition_levels": [{"charges": "+1/0", "above_valence_band_eV": null, "below_conduction_band_eV": null}, {"charges": "0/-1", "above_valence_band_eV": 2.19, "below_conduction_band_eV": 3.58}, {"charges": "-1/-2", "above_valence_band_eV": 3.48, "below_conduction_band_eV": 2.29}, {"charges": "-2/-3", "above_valence_band_eV": 4.31, "below_conduction_band_eV": 1.46}], "formation_energy_with_fermi_level_at_valence_band_top_eV": {"+1": null, "0": 5.63, "-1": 7.82, "-2": 11.3, "-3": 15.61}, "formation_energy_with_fermi_level_in_mid_gap_eV": 4.93, "growth_for_these_energies": {"chemical_potentials_from_elements_at_0_K_eV": {"Cu": 0.0, "C": 0.0}, "in_equilibrium_with": ["the phases into which the crystal would decompose, in its place", "elemental C", "elemental Cu"]}, "unpaired_electrons": {"+1": null, "0": 1, "-1": 2, "-2": 1, "-3": 0}, "capture_of_a_carrier": {"charge_before": -2, "captures": "hole", "zero_phonon_line_eV": 3.48, "relaxation_energy_eV": 0.86, "mean_phonon_energy_meV": 73, "huang_rhys_factor": 11.7, "classical_barrier_to_nonradiative_capture_eV": 1.99, "emission_peak_if_radiative_eV": 2.62, "emission_width_at_300_K_eV": 0.63}}, "bader_charges": {"method": "Bader's partition of r²SCAN's density in our DFT code, on VASP's structures and spins, in units of e. They are usually much smaller than formal charges.", "by_the_cell's_charge": {"+1": {"guest": 1.02, "atom_that_it_replaces": 1.94, "nearest_neighbours": [{"element": "N", "count": 2, "mean_charge": -1.21, "in_the_perfect_crystal": -1.81}]}, "0": {"guest": 0.9, "atom_that_it_replaces": 1.94, "nearest_neighbours": [{"element": "N", "count": 2, "mean_charge": -1.33, "in_the_perfect_crystal": -1.81}]}, "−1": {"guest": 0.81, "atom_that_it_replaces": 1.94, "nearest_neighbours": [{"element": "N", "count": 2, "mean_charge": -1.64, "in_the_perfect_crystal": -1.81}]}, "−2": {"guest": 0.68, "atom_that_it_replaces": 1.94, "nearest_neighbours": [{"element": "N", "count": 2, "mean_charge": -1.89, "in_the_perfect_crystal": -1.81}]}, "−3": {"guest": 0.49, "atom_that_it_replaces": 1.94, "nearest_neighbours": [{"element": "N", "count": 2, "mean_charge": -2.14, "in_the_perfect_crystal": -1.81}]}}}, "second_code": {"method": "Our DFT code repeated the stable states in r²SCAN as single points on VASP's structures and spins, with its own PAW files and its own energies of the elements. It then searched each for a lower electronic state, with the spin free and the atoms held. The structures, the band edges, any change in a larger supercell and any hydrogen-like estimate are taken from the first calculation, so those aren't checked.", "levels_above_valence_band": {"(0/−1)": {"VASP_eV": 2.19, "dft_eV": 2.2, "difference_as_percent_of_the_gap": 0.2}, "(−1/−2)": {"VASP_eV": 3.48, "dft_eV": 3.48, "difference_as_percent_of_the_gap": -0.1}, "(−2/−3)": {"VASP_eV": 4.31, "dft_eV": 4.3, "difference_as_percent_of_the_gap": -0.1}}, "formation_energy_from_the_elements_in_mid_gap": {"VASP_eV": 4.94, "dft_eV": 4.93, "difference_as_percent": -0.2}, "search_by_charge": {"+1": "It found a state 0.37 eV below its first run, with opposed moments and no net spin.", "0": "It found no state more than 0.05 eV lower.", "−1": "It found no state more than 0.05 eV lower.", "−2": "It found no state more than 0.05 eV lower.", "−3": "It found no state more than 0.05 eV lower."}}, "g0w0": {"method": "Our DFT code ran G₀W₀ from r²SCAN, without spin–orbit coupling, on the host's own cell, with a k-mesh of 3×3×3, and on the defect's closed shells, with the supercell's 84 sites and one k-point. A closed shell's quasiparticle gives the level with the atoms held, and our own code corrects that for the cell's size, taking its charge as a point. VASP's energy of the relaxation that follows is added where an electron leaves, and subtracted where one arrives. A level that takes several electrons at once is the mean of its steps. These levels weren't converged in the cell's size or checked against measurements, and a d or f level can depend strongly on the functional from which G₀W₀ starts.", "host's_gap_eV": 7.07, "levels": {"(−2/−3)": {"r²SCAN's_level_as_percent_of_HSE06's_gap": 75, "G₀W₀'s_level_above_its_valence_band_eV": 4.96, "as_percent_of_its_gap": 70, "steps": [{"from_charge": -3, "to_charge": -2, "G₀W₀'s_level_with_the_atoms_held_eV": 4.0, "r²SCAN's_relaxation_energy_eV": 0.91, "change_in_a_larger_supercell_eV": 0.05}]}}}}, "HSE06": {"method": {"name": "HSE06 supercell at one k-point, with the atoms relaxed from where r²SCAN left them after a search in PBEsol, and also from where the other hybrid did, and from its own state with a further hole, and from the structures that were supplied afterwards, and corrected for its size, with r²SCAN's changes of energy in a larger supercell of 168 atoms", "program": "Our DFT code, after the semilocal runs in VASP 6.6.1, with our own scripts for the search, the relaxations and the size correction", "known_error": "As it's run here, against 45 measured levels of 3d metals on a site (19 in Si or Ge), this method was 0.18 eV off on average, or 16% of the gap (101% at worst), where guessing mid-gap is 24% off. Any that it didn't find in the gap (7) count as at its edge. That missed our pass mark, since it often mistook the change from one guest to another. As it's run here, 30 levels of 3d metals were 0.18 eV from measured ones on average, or 21% of their mean depth. Any that it didn't find in the gap (5) count as at its edge. The tests of the method as it's run here weren't blind: the calculation, and our rules for which values count, were refined after results on those cases had been seen, though nothing was fitted to them."}, "values": {"host_band_gap_eV": 5.78, "stable_charges": [1, 0, -1, -2, -3], "transition_levels": [{"charges": "+1/0", "above_valence_band_eV": 1.2, "below_conduction_band_eV": 4.58}, {"charges": "0/-1", "above_valence_band_eV": 2.03, "below_conduction_band_eV": 3.75}, {"charges": "-1/-2", "above_valence_band_eV": 3.3, "below_conduction_band_eV": 2.48}, {"charges": "-2/-3", "above_valence_band_eV": 4.0, "below_conduction_band_eV": 1.78}], "capture_of_a_carrier": {"charge_before": -2, "captures": "hole", "zero_phonon_line_eV": 3.3, "relaxation_energy_eV": 0.9, "mean_phonon_energy_meV": 79, "huang_rhys_factor": 11.5, "classical_barrier_to_nonradiative_capture_eV": 1.59, "emission_peak_if_radiative_eV": 2.4, "emission_width_at_300_K_eV": 0.66}}}, "DD-RSH-CAM": {"method": {"name": "DD-RSH-CAM supercell at one k-point, with the atoms relaxed from where r²SCAN left them after a search in PBEsol, and also from where the other hybrid did, and from its own state with a further hole, and from the structures that were supplied afterwards, and corrected for its size, with r²SCAN's changes of energy in a larger supercell of 168 atoms", "program": "Our DFT code, after the semilocal runs in VASP 6.6.1, with our own scripts for the search, the relaxations and the size correction", "known_error": "As it's run here, against 42 measured levels of 3d metals on a site (19 in Si or Ge), this method was 0.23 eV off on average, or 19% of the gap (89% at worst), where guessing mid-gap is 24% off. Any that it didn't find in the gap (7) count as at its edge. That missed our pass mark, since it often mistook the change from one guest to another. It gave no value for 3 more. As it's run here, 27 levels of 3d metals were 0.44 eV from measured ones on average, or 51% of their mean depth. We count that as a miss. Any that it didn't find in the gap (7) count as at its edge. It gave no value for 3 more, which may be the harder ones. The tests of the method as it's run here weren't blind: the calculation, and our rules for which values count, were refined after results on those cases had been seen, though nothing was fitted to them."}, "values": {"host_band_gap_eV": 7.46, "stable_charges": [1, 0, -1, -2, -3], "transition_levels": [{"charges": "+1/0", "above_valence_band_eV": 1.96, "below_conduction_band_eV": 5.5}, {"charges": "0/-1", "above_valence_band_eV": 3.55, "below_conduction_band_eV": 3.9}, {"charges": "-1/-2", "above_valence_band_eV": 4.4, "below_conduction_band_eV": 3.06}, {"charges": "-2/-3", "above_valence_band_eV": 5.19, "below_conduction_band_eV": 2.27}], "capture_of_a_carrier": {"charge_before": 0, "captures": "electron", "zero_phonon_line_eV": 3.9, "relaxation_energy_eV": 1.66, "mean_phonon_energy_meV": null, "huang_rhys_factor": null, "classical_barrier_to_nonradiative_capture_eV": null, "emission_peak_if_radiative_eV": 2.24, "emission_width_at_300_K_eV": null}}}}, "formation_energy_from_the_elements_in_mid_gap": {"about": "The guest comes from its element at 0 K, and any atom that it replaces returns to its own, so no compound limits their chemical potentials. The Fermi level is in the middle of HSE06's gap, and each method has its own lowest charge there. The elements have r²SCAN's structures and magnetic orders in each method, but for weak moments and moves worth under 0.05 eV, and any change that r²SCAN found in a larger supercell is added in each, unless the notes on HSE06 say otherwise. Unless it's noted otherwise, the r²SCAN and rev-vdW-DF2 values are VASP's, shifted by our DFT code's difference from it on single points in r²SCAN. The HSE06 value comes from the same code and supercells as its levels, with no dispersion forces. The rev-vdW-DF2 value comes from single points in VASP on r²SCAN's structures and spins, at each charge within 0.5 eV of the lowest in r²SCAN. HSE06's and rev-vdW-DF2's formation energies haven't been checked against measurements.", "r²SCAN": {"program": "VASP, shifted towards our DFT code", "charge": -1, "energy_eV": 4.93}, "HSE06": {"program": "our DFT code", "charge": -1, "energy_eV": 5.15, "by_charge_with_fermi_level_at_valence_band_top_eV": {"+1": 4.8, "0": 6.01, "−1": 8.04, "−2": 11.34, "−3": 15.34}}, "rev-vdW-DF2": {"program": "VASP, shifted towards our DFT code", "charge": -1, "energy_eV": 4.71}, "agreement": {"on_the_sign": "they agree", "spread_eV": 0.44, "spread_as_percent_of_the_mean_size": 9}}, "explaining_quantities": {"about": "These are for the first supercell, and the charges that came out stable, except those whose energy is only an estimate. Each functional relaxes from the last one's structure, and stops once it's predicted to gain under 8 meV more (16 in r²SCAN, after its first step), so distances may be a few hundredths of an Å off its own minimum, or still the last one's. One k-point can split bonds that should be equal, by as much as 6% for a soft centre in a narrow gap, and so a splitting of that size doesn't show a real distortion. A guest's move off its site may be false too. Orbitals are Kohn–Sham ones at the supercell's one k-point, which misses the band edges, and count from that functional's own valence-band top with no correction for the cell's charge, so they aren't transition levels. The nearest atoms needn't all be bonded.", "host_band_edges_on_r²SCAN's_structure_with_the_mean_potentials_aligned": {"r²SCAN": {"valence_band_top_eV": 0.0, "conduction_band_bottom_eV": 4.94}, "HSE06": {"valence_band_top_eV": -0.61, "conduction_band_bottom_eV": 5.17}}, "host_static_permittivity_in_r²SCAN_principal_values": [5.0, 5.1, 8.9], "r²SCAN": {"moments_and_shares": "within VASP's atomic spheres", "nearest_atoms_of_the_replaced_atom_Å": {"N": [1.21, 1.21]}, "by_charge": {"+1": {"is_settled": false, "nearest_atoms_Å": {"N": [1.63, 1.63]}, "largest_move_of_a_host_atom_Å": 0.5, "the_cell's_moment_μB": 0, "highest_filled_orbital": {"eV": 0.0, "percent_on_the_guest": 1}, "lowest_empty_orbital": {"eV": 0.43, "percent_on_the_guest": 29}}, "0": {"is_settled": false, "no_atom_moved_in_this_functional": true, "nearest_atoms_Å": {"N": [1.65, 1.67]}, "guest_off_its_site_Å": 0.47, "largest_move_of_a_host_atom_Å": 0.65, "the_cell's_moment_μB": 1, "moment_on_the_guest_μB": 0.3, "highest_filled_orbital": {"eV": 0.59, "percent_on_the_guest": 32}, "lowest_empty_orbital": {"eV": 1.73, "percent_on_the_guest": 39}}, "-1": {"is_settled": false, "nearest_atoms_Å": {"N": [1.7, 1.74]}, "guest_off_its_site_Å": 0.64, "largest_move_of_a_host_atom_Å": 1.31, "the_cell's_moment_μB": 2, "moment_on_the_guest_μB": 0.44, "highest_filled_orbital": {"eV": 0.91, "percent_on_the_guest": 30}, "lowest_empty_orbital": {"eV": 2.15, "percent_on_the_guest": 40}}, "-2": {"is_settled": false, "nearest_atoms_Å": {"N": [1.73, 1.79]}, "guest_off_its_site_Å": 0.6, "largest_move_of_a_host_atom_Å": 1.42, "the_cell's_moment_μB": 1, "moment_on_the_guest_μB": 0.3, "highest_filled_orbital": {"eV": 1.95, "percent_on_the_guest": 53}, "lowest_empty_orbital": {"eV": 2.93, "percent_on_the_guest": 47}}, "-3": {"is_settled": false, "nearest_atoms_Å": {"N": [1.86, 1.86]}, "guest_off_its_site_Å": 0.82, "largest_move_of_a_host_atom_Å": 1.19, "the_cell's_moment_μB": 0, "highest_filled_orbital": {"eV": 2.31, "percent_on_the_guest": 70}, "lowest_empty_orbital": {"eV": 4.95, "percent_on_the_guest": 1}}}}, "HSE06": {"moments_and_shares": "Hirshfeld's and Voronoi's, in our DFT code", "nearest_atoms_of_the_replaced_atom_Å": {"N": [1.2, 1.2]}, "by_charge": {"+1": {"nearest_atoms_Å": {"N": [1.73, 1.82]}, "guest_off_its_site_Å": 1.36, "largest_move_of_a_host_atom_Å": 1.23, "the_cell's_moment_μB": 2, "moment_on_the_guest_μB": 0.5, "highest_filled_orbital": {"eV": 0.28, "percent_on_the_guest": 10}, "lowest_empty_orbital": {"eV": 2.71, "percent_on_the_guest": 22}}, "0": {"nearest_atoms_Å": {"N": [1.65, 1.68]}, "guest_off_its_site_Å": 0.47, "largest_move_of_a_host_atom_Å": 0.66, "the_cell's_moment_μB": 1, "moment_on_the_guest_μB": 0.36, "highest_filled_orbital": {"eV": 0.44, "percent_on_the_guest": 14}, "lowest_empty_orbital": {"eV": 2.76, "percent_on_the_guest": 28}}, "-1": {"nearest_atoms_Å": {"N": [1.7, 1.73]}, "guest_off_its_site_Å": 0.64, "largest_move_of_a_host_atom_Å": 1.32, "the_cell's_moment_μB": 2, "moment_on_the_guest_μB": 0.48, "highest_filled_orbital": {"eV": 0.95, "percent_on_the_guest": 9}, "lowest_empty_orbital": {"eV": 3.13, "percent_on_the_guest": 30}}, "-2": {"nearest_atoms_Å": {"N": [1.72, 1.8]}, "guest_off_its_site_Å": 0.6, "largest_move_of_a_host_atom_Å": 1.43, "the_cell's_moment_μB": 1, "moment_on_the_guest_μB": 0.33, "highest_filled_orbital": {"eV": 1.75, "percent_on_the_guest": 26}, "lowest_empty_orbital": {"eV": 4.03, "percent_on_the_guest": 32}}, "-3": {"nearest_atoms_Å": {"N": [1.86, 1.86]}, "guest_off_its_site_Å": 0.8, "largest_move_of_a_host_atom_Å": 1.19, "the_cell's_moment_μB": 0, "highest_filled_orbital": {"eV": 1.99, "percent_on_the_guest": 42}, "lowest_empty_orbital": {"eV": 5.82, "percent_on_the_guest": 0}}}}, "DD-RSH-CAM": {"moments_and_shares": "Hirshfeld's and Voronoi's, in our DFT code", "nearest_atoms_of_the_replaced_atom_Å": {"N": [1.19, 1.19]}, "by_charge": {"+1": {"nearest_atoms_Å": {"N": [1.83, 1.84, 2.24]}, "guest_off_its_site_Å": 1.44, "largest_move_of_a_host_atom_Å": 1.28, "the_cell's_moment_μB": 2, "moment_on_the_guest_μB": 0.89, "highest_filled_orbital": {"eV": 0.31, "percent_on_the_guest": 8}, "lowest_empty_orbital": {"eV": 5.17, "percent_on_the_guest": 8}}, "0": {"nearest_atoms_Å": {"N": [1.81, 1.83, 2.17]}, "guest_off_its_site_Å": 1.16, "largest_move_of_a_host_atom_Å": 0.51, "the_cell's_moment_μB": 1, "moment_on_the_guest_μB": 0.86, "highest_filled_orbital": {"eV": 0.51, "percent_on_the_guest": 5}, "lowest_empty_orbital": {"eV": 5.64, "percent_on_the_guest": 11}}, "-1": {"nearest_atoms_Å": {"N": [1.74, 1.74]}, "guest_off_its_site_Å": 0.69, "largest_move_of_a_host_atom_Å": 1.32, "the_cell's_moment_μB": 2, "moment_on_the_guest_μB": 0.84, "highest_filled_orbital": {"eV": 0.74, "percent_on_the_guest": 4}, "lowest_empty_orbital": {"eV": 5.07, "percent_on_the_guest": 11}}, "-2": {"nearest_atoms_Å": {"N": [1.71, 1.79]}, "guest_off_its_site_Å": 0.66, "largest_move_of_a_host_atom_Å": 1.38, "the_cell's_moment_μB": 1, "moment_on_the_guest_μB": 0.81, "highest_filled_orbital": {"eV": 1.82, "percent_on_the_guest": 9}, "lowest_empty_orbital": {"eV": 7.53, "percent_on_the_guest": 6}}, "-3": {"nearest_atoms_Å": {"N": [1.87, 1.87]}, "guest_off_its_site_Å": 0.84, "largest_move_of_a_host_atom_Å": 1.17, "the_cell's_moment_μB": 0, "highest_filled_orbital": {"eV": 1.74, "percent_on_the_guest": 35}, "lowest_empty_orbital": {"eV": 7.48, "percent_on_the_guest": 0}}}}}, "structure": {"host": {"relaxed_in": "r²SCAN", "relaxed_by": "our DFT code", "cell": {"a": 5.467, "b": 13.926, "c": 4.85}, "sites": [["Si", "8b", 0.097, 0.2023, 0], ["C", "4a", 0, 0, 0.0491], ["N", "8b", 0.0282, 0.0856, 0.0553], ["N", "8b", 0.1257, 0.228, 0.6543]], "starting_structure": "a calculated one from the Materials Project"}, "defect_in_r²SCAN": {"supercell_vectors_Å": [[10.935, 0.0, 0.0], [5.467, -6.963, -7.274], [5.467, 6.963, -7.274]], "the_16_nearest_atoms_from_the_guest_by_charge_Å": {"+1, not settled": [["N", 0.24, 1.59, -0.22], ["N", -0.26, -1.59, -0.24], ["Si", 0.58, 3.15, -0.79], ["Si", -0.62, -3.15, -0.79], ["C", 2.76, 0.11, 1.82], ["C", -2.8, -0.08, 1.81], ["N", -2.64, -1.27, 1.7], ["N", 2.63, 1.31, 1.74], ["N", 2.87, -1.09, 1.94], ["N", -2.93, 1.12, 1.96], ["N", -2.51, -1.2, -2.81], ["N", 2.5, 1.22, -2.83], ["C", 2.68, 0.03, -2.97], ["Si", -2.25, -2.91, 1.6], ["C", -2.71, -0.01, -2.96], ["Si", 2.21, 2.94, 1.61]], "0, not settled": [["N", 0.19, 1.62, -0.24], ["N", -0.31, -1.64, 0.01], ["Si", -0.68, -3.12, -0.66], ["C", 2.66, 0.14, 1.92], ["Si", 0.49, 3.21, -0.69], ["N", 2.5, 1.34, 1.85], ["C", -2.85, -0.07, 1.93], ["N", -2.68, -1.26, 1.87], ["N", 2.81, -1.05, 2.03], ["N", -3.01, 1.13, 2.04], ["N", 2.37, 1.26, -2.76], ["C", 2.58, 0.07, -2.87], ["N", -2.59, -1.18, -2.73], ["C", -2.78, 0.01, -2.85], ["Si", 2.11, 2.98, 1.7], ["N", 1.99, 3.51, 0.07]], "-1, not settled": [["N", 0.67, 1.5, -0.41], ["N", -0.56, -1.59, 0.42], ["Si", -0.23, -2.97, -0.5], ["C", -2.39, 0.1, 2.19], ["Si", 1.07, 3.11, -0.63], ["N", -2.32, -1.1, 2.28], ["Si", -1.6, -2.59, 1.63], ["N", -2.49, 1.31, 2.18], ["C", -2.32, 0.13, -2.77], ["N", -2.25, -1.07, -2.69], ["N", -0.24, -2.99, -2.23], ["C", 3.21, 0.25, 2.05], ["N", 1.2, -3.71, 0.14], ["N", -2.41, 1.33, -2.8], ["N", 3.07, 1.45, 2.05], ["N", -0.19, 4.01, 0.14]], "-2, not settled": [["N", -0.95, -1.33, -0.55], ["N", 0.82, 1.55, 0.37], ["Si", 0.35, 2.93, -0.46], ["Si", -1.04, -2.97, -0.61], ["C", 2.36, -0.19, 2.34], ["Si", 1.64, 2.49, 1.64], ["N", 2.14, 0.98, 2.54], ["C", 2.4, -0.16, -2.75], ["N", 2.62, -1.37, 2.21], ["N", 0.32, 2.97, -2.2], ["N", 2.34, 1.05, -2.71], ["C", -3.13, -0.27, 2.08], ["N", -1.13, 3.62, 0.17], ["N", 2.5, -1.36, -2.74], ["N", 0.23, -3.95, 0.15], ["N", -3.04, -1.47, 2.11]], "-3, not settled": [["N", 1.05, 1.53, -0.08], ["N", -1.05, -1.53, -0.08], ["Si", -0.73, -2.91, -0.98], ["Si", 0.73, 2.91, -0.98], ["C", -2.78, 0.0, 1.84], ["C", 2.79, 0.0, 1.84], ["Si", -1.99, -2.58, 1.12], ["Si", 2.0, 2.58, 1.12], ["N", -2.66, -1.19, 2.01], ["N", 2.67, 1.19, 2.0], ["N", 2.94, -1.2, 1.77], ["N", -2.95, 1.2, 1.77], ["N", 0.69, -3.75, -0.34], ["N", -0.69, 3.75, -0.33], ["N", -0.65, -3.23, 2.12], ["N", 0.66, 3.23, 2.12]]}}}, "notes": {"on all the methods": ["Charges from +1 to −3 were calculated, in a supercell of 84 atoms whose images lie 10.9 Å apart. There, at one mean-value k-point, away from Γ, VASP relaxed 94 defect structures with PBEsol, and then, with r²SCAN, the best at each charge that the defect held. A relaxation stops, often at its first step in the second functional, once it is predicted to gain under 4 meV more in the first or 8 meV in the second (16 after its first step), and that gain is counted. One that runs out of steps may have up to 50 meV left. The size correction (after Kumagai and Oba) uses a static permittivity of 5.0 to 8.9 by axis. Of the structures in PBEsol, 60 began from random distortions, at charges of +1, 0, −1, −2 and −3. Where PBEsol left other forms near the best there, the lowest few were relaxed in r²SCAN too. Last, eight in PBEsol began from the best structure of a nearby charge. That stage, with its finds carried to nearby charges, lowered the first supercell's own state by 0.19 eV at −2. Since the first supercell's size can decide between close structures, six more of them, at charges of +1, 0 and −2, were relaxed in r²SCAN in a larger one too. No clearly lower state came of that. After all that, one more structure was supplied, since other runs of ours suggested a lower state or a further stable charge. At 0 there was one that we had relaxed from a starting structure with opposed moments. That one was relaxed in r²SCAN in the first supercell and, if it was sound there, in the larger one, which decides. That lowered r²SCAN's own state by 0.20 eV at 0. No such find was supplied at other charges, whose changes in the larger supercell stay as they were.", "Only the nearest neighbours are listed, so longer bonds may be left out.", "Every value leaves out spin–orbit coupling, which in r²SCAN hardly changes the host's gap.", "The host was relaxed with its symmetry kept. On a coarser k-mesh that both codes took, VASP's gap with the supercell's PAW files differs from our DFT code's in HSE06 by +0.001 eV (+0.0%), and in DD-RSH-CAM by +0.026 eV (+0.4%).", "DD-RSH-CAM's share of exact exchange comes from the electronic permittivity in r²SCAN, and wasn't made self-consistent. Fitted to the screening in the random-phase approximation on r²SCAN's bands, its inverse range is 1.31 Å⁻¹.", "The search can still miss a lower structure. In 91 settled defects of a random sample, twelve further random starting structures at each charge that they held lowered the least energy at some Fermi level by over 0.1 eV in 11, in r²SCAN's first supercell. The median of those falls was 0.4 eV (17% of the gap), and the largest 1.9 eV. Counting unstable charges too, 27 of 424 states fell by over 0.1 eV. This record's values include no such further random structures.", "At a charge of −2, the stage with random starts replaced the search's earlier state, for a gain of under 0.5 eV. That earlier state may not have gone on to any larger supercell or hybrid, where it could be the lower. ", "To scale any error here, 0.1 eV is 1.7% of this crystal's gap in HSE06. The tests and other runs of ours that the methods' notes cite mostly used earlier builds of the programs."], "on r²SCAN": ["Aligned by the mean electrostatic potential, HSE06's valence-band top lies 0.61 eV below r²SCAN's, and its conduction-band bottom 0.23 eV above r²SCAN's, whose gap is 4.94 eV with the supercell's settings. Unless it is said below, a deep level stays put while those edges move, so its depth changes by that edge's shift.", "With r²SCAN, VASP also relaxed the states that are stable or nearly so in a larger supercell, of 168 atoms whose images lie 13.9 Å apart, and corrected them likewise. That changed their energies by −0.07 eV at +1, −0.11 eV at 0, +0.02 eV at −1, +0.09 eV at −2 and +0.13 eV at −3. The results include those changes, while the structures and the relaxation that follows a capture are the first cell's. Any other charge takes the change of the nearest one that was repeated. Counting from the valence-band top, the first cell alone gave (+1/0) at 0.60 eV; (0/−1) at 2.05 eV; (−1/−2) at 3.42 eV; (−2/−3) at 4.26 eV. Not all of that is settled. A still larger cell might move (0/−1) by up to as much again, either way.", "At a charge of −3, it has 2 N at 1.86 Å, where C had 2 N at 1.20 Å, and lies 0.8 Å off the site, and 2 N atoms have moved 1.2 Å away from the defect's site. At a charge of −2, with one unpaired electron and 86% of the atoms' spin on one N and one Cu, it has 2 N at 1.73 to 1.79 Å, where C had 2 N at 1.20 Å, and lies 0.6 Å off the site, and one N atom has moved 1.4 Å away from the defect's site. At a charge of −1, with two unpaired electrons and 71% of the atoms' spin on one N and one Cu, it has 2 N at 1.70 to 1.74 Å, where C had 2 N at 1.20 Å, and lies 0.6 Å off the site, and one N atom has moved 1.3 Å away from the defect's site. At a charge of 0, with one unpaired electron and 84% of the atoms' spin on two N and one Cu, it has 2 N at 1.66 Å, where C had 2 N at 1.20 Å, and lies 0.5 Å off the site. At a charge of +1, it has 2 N at 1.63 Å, where C had 2 N at 1.20 Å, and lies 0.6 Å off the site.", "By these energies the crystal can't form from N₂ at 1000 K and 1 bar (−1.03 eV for N), so, of the growths that its competing phases allow, the one that needs the least of that gas is taken, whether or not it is the best. These energies put the crystal 82 meV per atom above its competing phases of other formulas, so it is taken as level with them, which narrows the chemical potentials' range or fixes them.", "At a charge of −2 the defect can capture a hole from the valence-band top, which frees 3.48 eV. The atoms then move, by 3.2 amu^½ Å in mass-weighted distance, and give 0.86 eV to phonons, so the emission peaks at 2.62 eV. Of that relaxation, 0.25 eV is the correction for the cell's size, mostly for the ions' polarisation beyond it. The motion and its forces are only those within the cell. By the forces that set off that motion, the phonons' mean energy is 73 meV, and so the Huang–Rhys factor is 12. That makes the band 0.59 eV wide at half its height in the cold, and 0.63 eV at 300 K. The two states' parabolas cross 2.0 eV up, which is the classical barrier to capture without light. Any error in HSE06's gap passes into these energies. Stiff modes rule the phonons' mean energy, so the Huang–Rhys factor is a lower bound. This isn't the light of a transition within Cu's own d or f shells, which wasn't calculated. The hole is taken from its band's edge, though by this method it first traps itself in this crystal, by 0.30 eV, which would lower the zero-phonon line by as much. In our tests of an earlier version of this method in GaN, emission peaks were 0.15 to 0.9 eV too low, or 4 to 26% of its gap.", "Where Cu has a partly filled d or f shell, its levels are less sure, since r²SCAN misplaces such a shell.", "At a charge of +1 a second code found a lower spin state, so that charge's energy and levels aren't settled.", "These numbers aren't settled, and are only for information. The charges that came out stable are +1, 0, −1, −2 and −3. With the Fermi level at the valence-band top, the formation energy came out at 5.07 eV at a charge of +1. Counted from the valence-band top, the runs put the level (+1/0) at 0.56 eV.", "With the Fermi level less than 0.57 eV below the conduction-band bottom its energy is below zero, so it would form until it had pushed the Fermi level back. No growth is in equilibrium with so unstable a crystal. ", "The supercell's shape and volume were held, and the strain around this Cu reaches its images, so the formation energies may be too high or too low.", "The size correction reaches 1.9 eV in the first supercell, so the energy at a charge of −3 is less sure. By this method, the last electron at a charge of −3 is bound hardly more deeply, if at all, than one that traps itself in the perfect crystal, which gains 1.38 eV with its self-interaction avoided. So it may belong or pass to the host, and that charge may not be stable. HSE06 often makes so wide a gap too narrow, by a few tenths of an eV or, in the widest, by over 2 eV, so levels may lie further from one edge or both than is given, and one just inside the true gap may be missed. The edges' error also passes into the formation energies of charged states, and of those with a shallow or localised carrier.", "The chemical potentials rest on energies at 0 K in r²SCAN, by our DFT code, of the elements, the host and any competing phases, each relaxed within its symmetry and searched for lower magnetic states in small cells. Those phases were picked from lists of known and predicted crystals by earlier calculations and learned potentials' estimates, so one may have been missed. Unmeasured cells that seem to be only the host with a little of the guest weren't counted."], "on HSE06": ["Our DFT code then relaxed the perfect cell and eleven of the defect's structures in HSE06, on the same lattice. The perfect cell's atoms moved by up to 0.01 Å, which gained 0.07 eV, and the defect's structures were given the same moves beforehand. The valence-band top and the gap of 5.78 eV are HSE06's by our DFT code for the crystal's own cell, whose atoms were relaxed likewise, but on a k-mesh and with its symmetry kept. That widened the gap by 0.01 eV.", "At each structure's end our DFT code searched for a lower electronic state, with the net spin free. The atoms were held in that search, so it can miss a state that is lower only once they have moved. At a charge of 0 the state that counts is that search's, with one unpaired electron, and lies 0.12 eV below the state with three unpaired electrons from which the search began, which is part of its gain on relaxing.", "At a charge of +1 the defect was also relaxed from the structure and spin that it first had in DD-RSH-CAM, which gave the state that counts, whose gain on relaxing is from there. At a charge of 0 the defect was also relaxed from the structure and spin that it first had in DD-RSH-CAM, which gave no clearly lower state that it holds tightly. At a charge of −2 the defect was also relaxed from the structure and spin that it first had in DD-RSH-CAM, which gave no clearly lower state that it holds tightly. At a charge of +1 the defect was also relaxed from this hybrid's state at a charge of 0, with a further hole put on another N nearby, which gave no clearly lower state with that hole trapped. Last, this hybrid relaxed the defect straight from each supplied structure. At 0 that gave no clearly lower state that is counted.", "With r²SCAN, VASP also relaxed the states that are stable or nearly so in a larger supercell, of 168 atoms whose images lie 13.9 Å apart, and corrected them likewise. That changed their energies by −0.07 eV at +1, −0.11 eV at 0, +0.02 eV at −1, +0.09 eV at −2 and +0.13 eV at −3. HSE06 wasn't run in that cell, and its energies at those charges are given the same changes. A still larger cell might move a level by up to as much again, either way. Any other charge takes the change of the nearest one that was repeated.", "As the Fermi level rises through the gap, the defect's charge goes from +1 to 0, then −1, then −2, then −3. (+1/0) lies 1.20 eV above the valence-band top and 4.58 eV below the conduction-band bottom. (0/−1) lies 2.03 eV above the valence-band top and 3.75 eV below the conduction-band bottom. (−1/−2) lies 3.30 eV above the valence-band top and 2.48 eV below the conduction-band bottom. (−2/−3) lies 4.00 eV above the valence-band top and 1.78 eV below the conduction-band bottom.", "Counting from the valence-band top, the study from r²SCAN's energies, in HSE06's gap of 5.77 eV on r²SCAN's structure, has (+1/0) at 0.56 eV; (0/−1) at 2.19 eV; (−1/−2) at 3.48 eV; (−2/−3) at 4.31 eV. Not all of that study's levels are settled.", "At a charge of −3, it has 2 N at 1.86 Å, where C had 2 N at 1.20 Å, and lies 0.8 Å off the site, and 2 N atoms have moved 1.2 Å away from the defect's site. At a charge of −2, with one unpaired electron and 81% of the atoms' spin on one N and one Cu, it has 2 N at 1.72 to 1.80 Å, where C had 2 N at 1.20 Å, and lies 0.6 Å off the site, and one N atom has moved 1.4 Å away from the defect's site. At a charge of −1, with two unpaired electrons and 68% of the atoms' spin on one N and one Cu, it has 2 N at 1.70 to 1.73 Å, where C had 2 N at 1.20 Å, and lies 0.6 Å off the site, and one N atom has moved 1.3 Å away from the defect's site. At a charge of 0, with one unpaired electron and 67% of the atoms' spin on two N, it has 2 N at 1.67 Å, where C had 2 N at 1.20 Å, and lies 0.5 Å off the site. At a charge of +1, with two unpaired electrons and 83% of the atoms' spin on one N and one Cu, it has 2 N at 1.73 to 1.82 Å, where C had 2 N at 1.20 Å, and lies 1.4 Å off the site, and one N atom has moved 1.2 Å away from the defect's site, and two N have formed a bond of 1.57 Å.", "The defect's own relaxation in HSE06 gained 0.25 eV at +1, 0.16 eV at 0, 0.02 eV at −1, 0.02 eV at −2 and 0.05 eV at −3.", "At a charge of −2 the defect can capture a hole from the valence-band top, which frees 3.30 eV. The atoms then move, by 3.1 amu^½ Å in mass-weighted distance, and give 0.90 eV to phonons, so the emission peaks at 2.40 eV. Of that relaxation, 0.26 eV is the correction for the cell's size, mostly for the ions' polarisation beyond it. The motion and its forces are only those within the cell. By the forces that set off that motion, the phonons' mean energy is 79 meV, and so the Huang–Rhys factor is 11. That makes the band 0.63 eV wide at half its height in the cold, and 0.66 eV at 300 K. The two states' parabolas cross 1.6 eV up, which is the classical barrier to capture without light. Any error in HSE06's gap passes into these energies. Stiff modes rule the phonons' mean energy, so the Huang–Rhys factor is a lower bound. This isn't the light of a transition within Cu's own d or f shells, which wasn't calculated. This hybrid's light, as it's calculated here, wasn't checked against measurement.", "Where Cu has a partly filled d or f shell, its levels are less sure, since its starting structures and spins come mostly from semilocal functionals, and a hybrid too can misplace such a shell.", "In the study in r²SCAN, the last electron at a charge of −3 is bound hardly more deeply, if at all, than one that traps itself in the perfect crystal, which gains 1.38 eV with its self-interaction avoided. So it may belong or pass to the host, and that charge may not be stable. HSE06 often makes so wide a gap too narrow, by a few tenths of an eV or, in the widest, by over 2 eV, so levels may lie further from one edge or both than is given, and one just inside the true gap may be missed.", "The search can miss holes that are trapped on separate anions, and the hybrid was given a further start for them only where its notes say so, on one choice of atoms. So a state with several holes may lie lower than any here, by some tenths of an eV or more, which would move or add levels on the valence band's side.", "A further hole began with its spin parallel to the others. "], "on DD-RSH-CAM": ["Our DFT code then relaxed the perfect cell and eleven of the defect's structures in DD-RSH-CAM, on the same lattice. The perfect cell's atoms moved by up to 0.05 Å, which gained 0.36 eV, and the defect's structures were given the same moves beforehand. The valence-band top and the gap of 7.46 eV are DD-RSH-CAM's by our DFT code for the crystal's own cell, whose atoms were relaxed likewise, but on a k-mesh and with its symmetry kept. That widened the gap by 0.04 eV. DD-RSH-CAM's share of exact exchange falls from 100% at short range to 30% at long range, which is the inverse of the crystal's electronic permittivity, and is half way between at 0.4 Å.", "At each structure's end our DFT code searched for a lower electronic state, with the net spin free. The atoms were held in that search, so it can miss a state that is lower only once they have moved. At a charge of +1 the state that counts is that search's, with two unpaired electrons, and lies 1.80 eV below the state with no net spin from which the search began, which is part of its gain on relaxing.", "At a charge of +1 the defect was also relaxed from the structure and spin that it first had in HSE06, which gave no clearly lower state that it holds tightly. At a charge of 0 the defect was also relaxed from the structure and spin that it first had in HSE06, which gave no clearly lower state that it holds tightly. At a charge of −2 the defect was also relaxed from the structure and spin that it first had in HSE06, which gave no clearly lower state that it holds tightly. At a charge of +1 the defect was also relaxed from this hybrid's state at a charge of 0, with a further hole put on another N nearby, which gave no clearly lower state with that hole trapped. Last, this hybrid relaxed the defect straight from each supplied structure. At 0 that gave no clearly lower state that is counted.", "With r²SCAN, VASP also relaxed the states that are stable or nearly so in a larger supercell, of 168 atoms whose images lie 13.9 Å apart, and corrected them likewise. That changed their energies by −0.07 eV at +1, −0.11 eV at 0, +0.02 eV at −1, +0.09 eV at −2 and +0.13 eV at −3. DD-RSH-CAM wasn't run in that cell, and its energies at those charges are given the same changes. A still larger cell might move a level by up to as much again, either way. Any other charge takes the change of the nearest one that was repeated.", "As the Fermi level rises through the gap, the defect's charge goes from +1 to 0, then −1, then −2, then −3. (+1/0) lies 1.96 eV above the valence-band top and 5.50 eV below the conduction-band bottom. (0/−1) lies 3.55 eV above the valence-band top and 3.90 eV below the conduction-band bottom. (−1/−2) lies 4.40 eV above the valence-band top and 3.06 eV below the conduction-band bottom. (−2/−3) lies 5.19 eV above the valence-band top and 2.27 eV below the conduction-band bottom.", "Counting from the valence-band top, the study from r²SCAN's energies, in HSE06's gap of 5.8 eV, has (+1/0) at 0.56 eV; (0/−1) at 2.19 eV; (−1/−2) at 3.48 eV; (−2/−3) at 4.31 eV. That puts (+1/0) 5.21 eV, (0/−1) 3.58 eV, (−1/−2) 2.29 eV and (−2/−3) 1.46 eV below HSE06's conduction-band bottom. Not all of that study's levels are settled.", "At a charge of −3, it has 2 N at 1.87 Å, where C had 2 N at 1.19 Å, and lies 0.8 Å off the site, and 2 N atoms have moved 1.2 Å away from the defect's site. At a charge of −2, with one unpaired electron and 81% of the atoms' spin on one Cu, it has 2 N at 1.71 to 1.79 Å, where C had 2 N at 1.19 Å, and lies 0.7 Å off the site, and one N atom has moved 1.4 Å away from the defect's site. At a charge of −1, with two unpaired electrons and 85% of the atoms' spin on one N and one Cu, it has 2 N at 1.74 Å, where C had 2 N at 1.19 Å, and lies 0.7 Å off the site, and one N atom has moved 1.3 Å away from the defect's site. At a charge of 0, with one unpaired electron and 87% of the atoms' spin on one Cu and two N, it has 3 N at 1.81 to 2.17 Å, where C had 2 N at 1.19 Å, and lies 1.2 Å off the site. At a charge of +1, with two unpaired electrons and 89% of the atoms' spin on one Cu and one N, it has 2 N at 1.84 Å, where C had 2 N at 1.19 Å, and lies 1.4 Å off the site, and one N atom has moved 1.3 Å away from the defect's site, and two N have formed a bond of 1.54 Å.", "The defect's own relaxation in DD-RSH-CAM gained 3.32 eV at +1, 0.80 eV at 0, 0.22 eV at −1, 0.33 eV at −2 and 0.32 eV at −3.", "At a charge of 0 the defect can capture an electron from the conduction-band bottom, which frees 3.90 eV. The atoms then move, by 13.1 amu^½ Å in mass-weighted distance, and give 1.66 eV to phonons, so the emission peaks at 2.24 eV. Of that relaxation, 0.42 eV is the correction for the cell's size, mostly for the ions' polarisation beyond it. The motion and its forces are only those within the cell. Any error in DD-RSH-CAM's gap passes into these energies. So this capture's relaxation may include a step from one well to another, which one pair of parabolas doesn't describe, and no phonon energy, Huang–Rhys factor, barrier or width is given. This isn't the light of a transition within Cu's own d or f shells, which wasn't calculated. This hybrid's light, as it's calculated here, wasn't checked against measurement.", "Where Cu has a partly filled d or f shell, its levels are less sure, since its starting structures and spins come mostly from semilocal functionals, and a hybrid too can misplace such a shell.", "In the study in r²SCAN, the last electron at a charge of −3 is bound hardly more deeply, if at all, than one that traps itself in the perfect crystal, which gains 1.38 eV with its self-interaction avoided. So it may belong or pass to the host, and that charge may not be stable.", "The search can miss holes that are trapped on separate anions, and the hybrid was given a further start for them only where its notes say so, on one choice of atoms. So a state with several holes may lie lower than any here, by some tenths of an eV or more, which would move or add levels on the valence band's side.", "A further hole began with its spin parallel to the others. "]}, "run_times": ["HSE06 single point, with a search for lower states, in our DFT code, 2 runs (84 atoms): 262 to 2,035 s each on 8 vCPUs (AMD EPYC, Intel Xeon).", "HSE06 relaxation, with a search for lower states, in our DFT code, 14 runs (84 atoms): 236 to 4,826 s each on 8 vCPUs (AMD EPYC, Intel Xeon).", "HSE06 band edges of the host in our DFT code (14 atoms): 15 s on 16 vCPUs (AMD EPYC).", "HSE06 relaxation of the host's own cell in our DFT code (14 atoms): 46 s on 8 vCPUs (Intel Xeon).", "HSE06 band edges of the host in our DFT code (14 atoms): 40 s on 8 vCPUs (AMD EPYC).", "DD-RSH-CAM single point, with a search for lower states, in our DFT code, 2 runs (84 atoms): 283 to 2,530 s each on 8 vCPUs (AMD EPYC, Intel Xeon).", "DD-RSH-CAM relaxation, with a search for lower states, in our DFT code, 14 runs (84 atoms): 471 to 17,282 s each on 8 vCPUs (AMD EPYC, Intel Xeon).", "DD-RSH-CAM band edges of the host in our DFT code (14 atoms): 22 s on 16 vCPUs (AMD EPYC).", "DD-RSH-CAM relaxation of the host's own cell in our DFT code (14 atoms): 86 s on 8 vCPUs (AMD EPYC).", "DD-RSH-CAM band edges of the host in our DFT code (14 atoms): 120 s on 8 vCPUs (Intel Xeon).", "HSE06 single point of a reference in our DFT code, 2 runs (1 to 4 atoms): 15 to 26 s each on 8 vCPUs (AMD EPYC).", "r²SCAN single point, with a search for lower states, in our DFT code, 6 runs (84 atoms): 35 to 177 s each on 8 vCPUs (AMD EPYC, Intel Xeon).", "r²SCAN single point of a reference in our DFT code, 2 runs (1 to 4 atoms): 4 s each on 8 vCPUs (AMD EPYC).", "G₀W₀ of the host in our DFT code (14 atoms): 20 s on 16 vCPUs (Intel Xeon).", "G₀W₀ of a doped supercell in our DFT code, 2 runs (84 atoms): 159 to 175 s each on 16 vCPUs (AMD EPYC, Intel Xeon)."]}